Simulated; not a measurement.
{"formula": "YScCu2", "space_group": "Amm2", "property": "orbital make-up of the electronic states", "method": {"name": "r²SCAN, with Löwdin's projections of the states", "program": "our DFT code", "known_error": "In our tests on 61 crystals, our DFT code and VASP agreed within 0.05 eV on a centre and 1 point on a share nine times in ten, but another choice of orbitals often changes a share by 10 to 60% of itself, and typically moves a centre by 0.1 eV, or by 0.3 for an early metal's d and 0.7 for a metal's p."}, "notes": ["Our DFT code projects the states on free atoms' orbitals, made orthogonal by Löwdin's method, and our own script averages over energy, so counts and shares are approximate.", "A shell's centre is the mean energy of the middle 80% of its filled states, over all its element's atoms, and its marks are the means around their 10% and 90% points. Its count includes its share of the bonds, so a formally empty shell has one too.", "Energies are from the Fermi level, and states are counted down to −12 eV, or −17 for Y 4d and Sc 3d. A shell may have gaps between its marks, so its centre is a mean and needn't be a level. Weight in a distant band can pull a mark far out, and the centre too.", "Densities of states are of both spins, and are converged to about 5%, except beside narrow peaks and in dips. Those at the Fermi level are averaged over about 0.1 eV, so beside a steep edge they take in its tail.", "The rest of the states lies in shells that aren't named, such as most elements' outer s, or in no orbital, as between the atoms. Most metals' empty p shells aren't projected on, so their neighbours' counts and shares take in part of that weight.", "The d shells of Y and Sc are wide enough to take in part of the neighbours' states, so their weight in the filled states and at the Fermi level can be too high."], "caution": "The crystal's structure or ground state is in some doubt; see the notes after the results.", "structure": {"cell": {"a": 4.367, "b": 3.561, "c": 10.085}, "sites": [["Y", "2a", 0, 0, 0], ["Sc", "2b", 0.5, 0, 0.2802], ["Cu", "2a", 0, 0, 0.7185], ["Cu", "2b", 0.5, 0, 0.5761]], "relaxed_in": "r²SCAN", "starting_structure": "a calculated one from the Alexandria database"}, "values": {"filled_shells": {"Y 4d": {"electrons_per_atom": 2.3, "centre_eV": -2.0, "lower_mark_eV": -4.4, "upper_mark_eV": -0.2}, "Sc 3d": {"electrons_per_atom": 1.8, "centre_eV": -1.64, "lower_mark_eV": -4.1, "upper_mark_eV": -0.2}, "Cu 3d": {"electrons_per_atom": 9.7, "centre_eV": -3.48, "lower_mark_eV": -4.0, "upper_mark_eV": -2.9}}, "states_at_the_fermi_level_per_eV_per_atom": 0.87, "mean_states_per_eV_per_atom_in_ranges_from_the_fermi_level": {"−1.5 to 0 eV": 0.59, "−0.3 to 0 eV": 0.73, "0 to 0.3 eV": 0.9, "0 to 1.5 eV": 1.06}, "shares_at_the_fermi_level_percent": {"Sc 3d": 35, "Y 4d": 33, "Cu 3d": 4, "the rest": 28}, "states_at_the_fermi_level_per_eV_per_atom_of_its_element": {"Y 4d": 1.15, "Sc 3d": 1.21, "Cu 3d": 0.072}}, "ground_state": {"method": "r²SCAN", "program": "our DFT code", "energy_above_hull_meV_per_atom": 46, "magnetic_order": "none"}, "notes_on_the_results": {"notes": ["Within 1.5 eV of the Fermi level the density of states, per eV and atom and averaged over about 0.1 eV, is highest (1.32) at +1.05 eV. Within 1.5 eV of the Fermi level it is lowest (0.31) at the lower end of that range.", "The remaining notes are on the crystal's structure and ground state.", "Another structure of this formula, one from Alexandria in space group P4/mmm, lies 27 meV per atom below the crystal."]}, "run_times": {"this_property": ["Our DFT code, r²SCAN single point with density of states (4 atoms, 968 k-points, 6,000-point k-mesh for the density of states): 56 s on 16 vCPUs (Intel Xeon)."]}}